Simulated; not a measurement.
{"conductor": "W (bcc)", "boundary": "Σ89 (994)[1-10] symmetric tilt boundary", "disorientation_deg": 34.9, "series": ["The resistance of grain boundaries in W (bcc): symmetric tilt about [1-10]", "The resistance of the Σ89 (994)[1-10] symmetric tilt boundary in cubic conductors"], "method": "Landauer transmission at zero bias between two semi-infinite perfect crystals, from plane-wave PAW DFT in our DFT code, in r²SCAN, PBEsol, LAK (the meta-GGA of Lebeda, Aschebrock and Kümmel) and PBEsol+SOC (with spin–orbit coupling), all on one structure. The junction's potential comes from a slab of 203 atoms, with about 15 Å or more of each crystal, k-points that span 38 Å or more, a Gaussian smearing of 0.1 eV and no search for lower electronic states. Each crystal's potential comes from a bulk run of its own. The plane waves fade out smoothly around 330 eV in r²SCAN, 330 eV in PBEsol, 570 eV in LAK and 330 eV in PBEsol+SOC. The conductance per area, G, is averaged over the electrons' energies at 300 K, with the atoms at rest, and is summed over 431 inequivalent k-points in r²SCAN, which the program refined. With G₁ and G₂ the perfect crystals' ballistic conductances, the specific resistance is 1/G − (1/G₁ + 1/G₂)/2, a formula that takes the arriving electrons' directions to be randomised. 1 fΩ m² is 10⁻¹⁵ Ω m². In r²SCAN, PBEsol, LAK and PBEsol+SOC we left out the program's second self-consistent run, at 300 K and on refined k-points.", "structure_found_by": "The clean boundary is flat, ordered and at 0 K. 2,530 trials on interatomic potentials, ranked by the learned potential PET-MAD, proposed its forms. r²SCAN relaxed the best in a periodic bicrystal, whose boundaries are about 12 Å apart, and this is the lowest that ended soundly, or the simplest that ties with it. It was then set between two perfect crystals at r²SCAN's lattice, which were held at the offset of that bicrystal's grains, and r²SCAN relaxed the 19 Å between them again, in a slab with about 7 Å or more of each.", "tests": "On 15 ordered grain boundaries in 11 conductors, 25 Å of each crystal in the slab changed the resistance by at most 0.5%. Relaxing a region about 10 Å thicker around each of those boundaries changed its resistance by at most 2%. As a second code, SIESTA with TBtrans repeated 200 of our smaller ordered boundaries in PBEsol, on the same structures and by the same formula. Of those, 95 had a guest, and 183 were drawn at random. It gave no result on 2 more. Our DFT code's whole resistance differed from SIESTA's by a median 1.3%, and by at most 20%.", "lab_check": "This method missed its lab check. As a share of what measured polycrystals show for each boundary crossed, which is itself uncertain by up to twofold, the median resistance of clean coincidence boundaries was about 90% in Al, 20% in Cu and 20% in Ni. Against less certain measurements it was about 50% in Au and 80% in Mo. Aluminium's coherent twin resisted 9 times as much as in its one measurement, in each of two programs. Earlier studies by this method missed too, as real boundaries in bulk metals resisted more than the calculated ones.", "doubts": ["Some of these results are doubtful; see the notes after them."], "results": {"r²SCAN": {"specific_resistance_fOhm_m2": 1.35, "conductance_per_fOhm_m2": 0.3908, "perfect_crystal's_ballistic_conductance_per_fOhm_m2": 0.829, "percent_of_channels_reflected": 52.9, "program's_estimate_of_the_k_sum's_error_in_the_conductance_percent": 0.9}, "PBEsol": {"specific_resistance_fOhm_m2": 1.23, "conductance_per_fOhm_m2": 0.4292, "perfect_crystal's_ballistic_conductance_per_fOhm_m2": 0.912, "percent_of_channels_reflected": 53.0, "program's_estimate_of_the_k_sum's_error_in_the_conductance_percent": 0.9}, "LAK": {"specific_resistance_fOhm_m2": 1.6, "conductance_per_fOhm_m2": 0.3356, "perfect_crystal's_ballistic_conductance_per_fOhm_m2": 0.722, "percent_of_channels_reflected": 53.5, "program's_estimate_of_the_k_sum's_error_in_the_conductance_percent": 0.8}, "PBEsol+SOC": {"specific_resistance_fOhm_m2": 1.47, "conductance_per_fOhm_m2": 0.3633, "perfect_crystal's_ballistic_conductance_per_fOhm_m2": 0.778, "percent_of_channels_reflected": 53.3, "program's_estimate_of_the_k_sum's_error_in_the_conductance_percent": 1.0}}, "range_across_methods_as_percent_of_their_mean": 25.6, "resistivity_that_one_such_boundary_across_a_line_every_10_nm_would_add_uOhm_cm": {"r²SCAN": 13.5, "PBEsol": 12.3, "LAK": 16.0, "PBEsol+SOC": 14.7}, "copper_calculated_likewise": {"boundary": "Σ5 (210)[001] symmetric tilt boundary", "specific_resistance_fOhm_m2": {"r²SCAN": 0.142, "PBEsol": 0.14, "LAK": 0.146}, "this_boundary's_over_that": {"r²SCAN": 9.5, "PBEsol": 8.8, "LAK": 11}}, "the_boundary": {"about": "In r²SCAN, for the clean boundary in the periodic bicrystal. A bond joins atoms within 3.83 Å. An atom is disturbed if its neighbours lie, as a root mean square, over a tenth of the shortest bond from their places in either grain.", "lattice_constants_A": [3.169, 3.169, 3.169], "energy_J_m2": 2.999, "excess_volume_A3_per_A2": 0.32, "repeat's_area_A2": 67.0, "the_boundary's_plane_is": "no mirror or glide plane", "disturbed_atoms_per_nm2": 32.8, "net_bonds_missing_per_nm2": 14.9, "shortest_distances_A": {"bicrystal": {"W–W": 2.46}, "bulk": {"W–W": 2.74}}}, "its_electrons": {"method": "r²SCAN", "percent_reflected_at_0.15_eV_below_the_Fermi_level_at_it_and_0.15_eV_above": [51, 53, 56], "least_and_most_Bader_charge_e": {"between_the_crystals": {"W": [-0.22, 0.19]}, "in_the_lower_crystal": {"W": 0.01}}}, "structure": {"repeat_in_the_plane_A": [[4.4816, 0.0, 0.0], [2.2408, 14.9481, 0.0]], "lower_crystal": {"fills_the_heights_below_A": 3.072, "vectors_A": [[-4.4816, 0.0, 0.0], [-2.2408, -14.9481, 0.0], [2.2408, 6.7182, 0.2375]], "atoms_A": [["W", 2.241, 1.372, 6.279]]}, "atoms_between_A": [["W", 4.482, 3.72, 3.199], ["W", 2.241, 10.44, 3.42], ["W", 2.241, 2.216, 3.682], ["W", 4.482, 8.926, 3.895], ["W", 4.482, 0.711, 4.146], ["W", 2.241, 7.413, 4.371], ["W", 4.482, 14.154, 4.617], ["W", 4.482, 5.9, 4.853], ["W", 2.241, 12.644, 5.073], ["W", 2.241, 4.394, 5.343], ["W", 4.482, 11.123, 5.539], ["W", 4.482, 2.89, 5.831], ["W", 2.241, 9.597, 6.011], ["W", 2.241, 1.389, 6.3], ["W", 4.482, 8.078, 6.495], ["W", 2.241, 14.83, 6.777], ["W", 2.241, 6.561, 6.993], ["W", 4.482, 13.315, 7.215], ["W", 4.482, 5.052, 7.485], ["W", 2.241, 11.791, 7.644], ["W", 2.241, 3.552, 7.991], ["W", 4.482, 10.28, 8.11], ["W", 4.482, 2.049, 8.471], ["W", 2.241, 8.734, 8.614], ["W", 2.241, 0.549, 8.961], ["W", 4.482, 7.236, 9.107], ["W", 2.241, 14.005, 9.338], ["W", 2.241, 5.731, 9.68], ["W", 4.482, 12.444, 9.804], ["W", 4.482, 4.242, 10.138], ["W", 2.241, 10.928, 10.198], ["W", 2.241, 2.756, 10.559], ["W", 4.482, 9.502, 10.595], ["W", 4.482, 1.206, 11.187], ["W", 2.241, 7.916, 11.282], ["W", 4.482, 14.549, 11.614], ["W", 4.482, 6.391, 11.648], ["W", 2.241, 12.982, 11.69], ["W", 4.482, 8.804, 12.955], ["W", 2.241, 2.048, 12.969], ["W", 2.241, 10.365, 12.987], ["W", 4.482, 3.606, 13.009], ["W", 4.482, 11.951, 13.348], ["W", 2.241, 5.149, 13.511], ["W", 2.241, 13.482, 14.098], ["W", 4.482, 6.587, 14.27], ["W", 4.482, 14.925, 14.506], ["W", 2.241, 8.178, 14.717], ["W", 4.482, 1.48, 14.871], ["W", 4.482, 9.76, 15.262], ["W", 2.241, 3.035, 15.366], ["W", 2.241, 11.248, 15.62], ["W", 4.482, 4.478, 15.806], ["W", 4.482, 12.739, 16.113], ["W", 2.241, 6.001, 16.307], ["W", 2.241, 14.256, 16.605], ["W", 4.482, 7.501, 16.841], ["W", 2.241, 0.822, 17.07], ["W", 2.241, 9.03, 17.313], ["W", 4.482, 2.329, 17.512], ["W", 4.482, 10.56, 17.784], ["W", 2.241, 3.838, 17.975], ["W", 2.241, 12.072, 18.258], ["W", 4.482, 5.34, 18.47], ["W", 4.482, 13.586, 18.726], ["W", 2.241, 6.854, 18.947], ["W", 4.482, 0.154, 19.199], ["W", 4.482, 8.37, 19.44], ["W", 2.241, 1.666, 19.672], ["W", 2.241, 9.883, 19.912], ["W", 4.482, 3.171, 20.138], ["W", 4.482, 11.4, 20.391], ["W", 2.241, 4.676, 20.615], ["W", 2.241, 12.909, 20.855], ["W", 4.482, 6.184, 21.085], ["W", 4.482, 14.421, 21.334], ["W", 2.241, 7.693, 21.567]], "upper_crystal": {"fills_the_heights_above_A": 21.686, "vectors_A": [[4.4816, 0.0, 0.0], [2.2408, 14.9481, 0.0], [-2.2408, -6.7182, 0.2375]], "atoms_A": [["W", 4.482, 13.576, 18.717]]}}, "notes_on_the_results": {"doubts": ["In the transmission's longer slab r²SCAN leaves a force of 0.12 eV/Å on a relaxed atom."]}, "run_times": ["r²SCAN relaxation between two leads, in our DFT code (135 atoms): 19 s on one H100.", "r²SCAN transmission in our DFT code (203 atoms): 283 s on one H100.", "PBEsol transmission in our DFT code (203 atoms): 283 s on one H100.", "LAK transmission in our DFT code (203 atoms): 396 s on one H100.", "PBEsol+SOC transmission in our DFT code (203 atoms): 2,357 s on one H100."]}